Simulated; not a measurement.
{"formula": "LaRhAs", "space_group": "P6_3/mmc", "property": "relaxed structure and formation energy", "method": {"name": "r²SCAN", "program": "dft", "known_error": "On compounds other than oxides and halides in our tests, it missed measured formation enthalpies by 0.06 eV per atom and volumes by 1.6% on average. Its competing phases and elements may have used any of our builds. Put on one zero, their energies agreed within 0.13 meV per atom in nine of ten, but about one magnetic run in fifty ended in another state."}, "notes": ["A learned potential took the relaxation's first steps, and DFT finished it. No distortion of lower symmetry was looked for, except any that an order of spins or orbitals brings, so the crystal may be unstable against one.", "The hull is built from a list of measured and predicted phases of these elements, in the same method. Most of those were relaxed by a learned potential and then loosely by DFT, which in a few left the potential's cell as it was.", "In our tests the cohesive energies of 22 transition metals missed by 0.4 eV per atom on average, and a compound carries its elements' errors in proportion.", "The states at the Fermi level are averaged over about 0.1 eV.", "A label such as La1 counts that element's sites, in the structure's order.", "The formation energy is relative to double hcp La, fcc Rh and black As (not its usual form)."], "structure": {"cell": {"a": 4.268, "c": 16.76}, "sites": [["La", "2a", 0, 0, 0], ["La", "2b", 0, 0, 0.25], ["Rh", "4f", "1/3", "2/3", 0.1216], ["As", "4f", "1/3", "2/3", 0.6274]], "relaxed_in": "r²SCAN", "before_relaxation": {"source": "a calculated one from the Alexandria database", "space_group": "P6_3/mmc", "cell": {"a": 4.294, "c": 16.678}, "sites": [["La", "2a", 0, 0, 0], ["La", "2b", 0, 0, 0.25], ["Rh", "4f", "1/3", "2/3", 0.1213], ["As", "4f", "1/3", "2/3", 0.6276]]}}, "values": {"formation_energy_eV_per_atom": -1.258, "energy_above_hull_meV_per_atom": 26, "cohesive_energy_eV_per_atom": 5.34, "band_gap_eV": 0.0, "states_at_fermi_level_per_eV_per_atom": 0.79, "unenhanced_sommerfeld_coefficient_mJ_per_K2_per_mol_of_atoms": 1.86, "density_g_per_cm3": 7.96, "volume_Å3_per_atom": 22.03, "magnetic_order": "none", "dimensions_of_bonding": 3, "is_polar": false, "nearest_neighbours_Å": {"Rh–As": 2.47, "La–Rh": 3.2, "La–As": 3.21}, "neighbours": {"La1": "6 Rh at 3.20 Å and 6 As at 3.26 Å [LaAs₆ octahedron, angles 82 to 98°]", "La2": "6 As at 3.21 Å and 6 Rh at 3.27 Å [LaAs₆ trigonal prism]", "Rh": "3 As at 2.47 Å and 6 La (3 at 3.20 and 3 at 3.27 Å) [RhAs₃ trigonal plane]", "As": "3 Rh at 2.47 Å and 6 La (3 at 3.21 and 3 at 3.26 Å)"}, "lowest_mixture_of_other_formulas": [{"formula": "LaRh2As", "space_group": "Cmcm", "share_of_atoms": 0.667, "formation_energy_eV_per_atom": -1.006, "structure_is_by_analogy": true}, {"formula": "LaAs", "space_group": "Fm-3m", "share_of_atoms": 0.333, "formation_energy_eV_per_atom": -1.838, "structure_is_from": "the Materials Project"}], "energy_above_that_mixture_meV_per_atom": 25}, "measured": ["Measured on LaAsRh (I41md): volume 21.84 Å³/atom (diffraction)."], "notes_on_the_results": {"notes": ["Through its 6 As, each La shares faces with 2 La, edges with 6 La and 6 Rh, and corners with 12 La (La–As–La 135°) and 6 Rh. Through its 3 As, Rh shares edges with 6 La, and corners with 6 La and 6 Rh (Rh–As–Rh 120°).", "The crystal lies 26 meV per atom above another structure of this formula, a measured one (COD 1532308) in space group I4_1md. That structure has a formation energy of −1.285 eV per atom and 22.0 Å³ per atom, and is listed with 6 atoms in its primitive cell. On its own mesh of k-points, that structure's gap is zero in r²SCAN.", "No lower state came from starting with parallel or opposed spins."]}, "run_times": {"relaxation_and_ground_state": ["The learned potential PET-MAD, first guess at the structure, which DFT may not use (12 atoms): 11 s on 4 vCPUs (AMD EPYC).", "r²SCAN single point, 12 runs (12 atoms): from 11 s (192 k-points, light settings) to 53 s (192 k-points, spin-polarised, light settings) on 4 vCPUs (Intel Xeon), summing to 7.2 min.", "r²SCAN single point, 4 runs (24 atoms, 96 k-points, spin-polarised, light settings): 21 to 33 s each on 16 vCPUs (Intel Xeon), summing to 1.9 min.", "r²SCAN relaxation (12 atoms, 243 k-points, 5 steps): 17 s on 16 vCPUs (Intel Xeon).", "r²SCAN single point with band energies (12 atoms, 243 k-points, bands at 90 k-points): 13 s on 16 vCPUs (Intel Xeon).", "Together these used 67 vCPU-minutes."]}}